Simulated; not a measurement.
{"formula": "Zn4SeS3", "space_group": "R3m", "property": "point defect", "of": {"defect": "interstitial H"}, "method": {"name": "HSE06 supercell at one k-point, with the atoms held where r²SCAN left them after a search in PBEsol, and corrected for its size", "program": "VASP 6.6.1, with our DFT code for the band gap and the permittivities, and pydefect 0.10.1 for the correction", "known_error": "Hydrogen's levels were 0.09 eV from measured ones on average in eight semiconductors."}, "notes": ["Charges from +1 to −1 were calculated, in a supercell of 56 atoms whose images lie 10.2 Å apart. There, at one mean-value k-point, away from Γ, VASP relaxed twelve defect structures with PBEsol, and then, with r²SCAN, the best at each charge that the defect held. A relaxation stops, often at its first step in the second functional, once it is predicted to gain under 4 meV more in the first or 8 meV in the second, and that gain is counted. One that runs out of steps may have up to 50 meV left. The size correction (after Kumagai and Oba) uses a static permittivity of 8.8.", "Only its likeliest places were calculated, so a lower one may have been missed. Only the nearest neighbours are listed, so longer bonds may be left out.", "The remaining notes are on the crystal's structure and ground state.", "The gap in r²SCAN is typically 20 to 30% too narrow, by our tests."], "caution": "Some of these results are doubtful; see the notes after them.", "structure": {"cell": {"a": 3.859, "c": 37.837}, "sites": [["Zn", "3a", 0, 0, 0], ["Zn", "3a", 0, 0, 0.2445], ["Zn", "3a", 0, 0, 0.4963], ["Zn", "3a", 0, 0, 0.748], ["Se", "3a", 0, 0, 0.3092], ["S", "3a", 0, 0, 0.0615], ["S", "3a", 0, 0, 0.558], ["S", "3a", 0, 0, 0.8097]], "relaxed_in": "r²SCAN", "starting_structure": "a calculated one from the Alexandria database"}, "values": {"host_band_gap_eV": 2.72, "stable_charges": [1, -1], "transition_levels": [{"charges": "+1/-1", "above_valence_band_eV": 1.78, "below_conduction_band_eV": 0.94}]}, "ground_state": {"method": "r²SCAN", "program": "our DFT code", "energy_above_hull_meV_per_atom": 10, "magnetic_order": "none"}, "notes_on_the_results": {"notes": ["VASP then ran HSE06 on four of the defect's structures and on the perfect cell, with the atoms held. Those are the states that were stable in r²SCAN or might become so, and the hybrid hasn't tested any other charge. The valence-band top is the perfect cell's highest level, moved by r²SCAN's step from its k-point to the true top, and the gap of 2.7 eV is HSE06's by our DFT code.", "As the Fermi level rises through the gap, the defect's charge goes from +1 to −1. (+1/−1) lies 1.78 eV above the valence-band top and 0.94 eV below the conduction-band bottom. It takes more than one electron at once (negative U), and there the charge 0 lies 0.55 eV higher.", "Counting from the valence-band top, the study from r²SCAN's energies, in the same gap, has (+1/−1) at 1.67 eV.", "At a charge of +1, it has 1 S at 1.35 Å, and one Zn atom has moved 0.8 Å away from it. At a charge of −1, it has 2 Zn at 1.77 Å.", "HSE06 often makes so wide a gap too narrow, by a few tenths of an eV or, in the widest, by over 2 eV, so levels may lie further from one edge or both than is given, and one just inside the true gap may be missed."]}, "run_times": {"this_property": ["Our DFT code, r²SCAN single point (8 atoms, 100 k-points): 6 s on 4 vCPUs (AMD EPYC).", "Our DFT code, HSE06 single point (8 atoms, 100 k-points): 10 min on 16 vCPUs (AMD EPYC).", "Our DFT code, r²SCAN single point with band energies (8 atoms, 128 k-points, bands at 4 k-points): 7 s on 4 vCPUs (Intel Xeon 6975P-C).", "Our DFT code, r²SCAN DFPT Γ-point phonons, permittivity and Born charges with their ground state (8 atoms, 98 k-points, 392-point k-mesh for the density and further k-points of its own for the field's response): 34 s on 16 vCPUs (AMD EPYC).", "pydefect, finite-size charge corrections, 18 runs: 2 to 4 s each on 4 vCPUs, summing to 55 s.", "Its runs, timed or not, include those on the perfect crystal, and the semilocal search for the defect's structures."]}}